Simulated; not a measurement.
{"formula": "Cs4HI2Br", "space_group": "P2/m", "property": "band gap", "method": {"name": "HSE06, without phonons or spin–orbit coupling, but for the values that name the coupling", "program": "dft"}, "notes": ["The change that spin–orbit coupling makes to the gap is from HSE06 made self-consistent with it.", "Coordinates of k are in the reciprocal axes of the conventional cell."], "values": {"band_gap_eV": 4.17, "gap_type": "indirect", "valence_top_at": "zone-boundary point k = (0.5, 0.5, 0)", "conduction_bottom_at": "Γ", "least_direct_gap_eV": 4.3, "least_direct_gap_at": "zone-boundary point k = (0.5, 0.5, −0.5)", "band_gap_with_spin_orbit_eV": 4.17, "least_direct_gap_with_spin_orbit_eV": 4.29}, "structure": {"cell": {"a": 8.895, "b": 5.139, "c": 8.941, "beta": 109.24}, "sites": [["Cs", "2m", 0.2446, 0, 0.7797], ["Cs", "2n", 0.2274, 0.5, 0.2157], ["H", "1a", 0, 0, 0], ["I", "1f", 0, 0.5, 0.5], ["I", "1g", 0.5, 0, 0.5], ["Br", "1e", 0.5, 0.5, 0]], "relaxed_in": "r²SCAN+rVV10", "starting_structure": "a calculated one from the Alexandria database"}, "ground_state": {"method": "r²SCAN+rVV10", "program": "dft", "energy_above_hull_meV_per_atom": 61, "band_gap_eV": 3.47, "band_gap_with_spin_orbit_eV": 3.47, "magnetic_order": "none"}, "notes_on_the_results": {"on_the_method": {"known_error": "In our tests on ten ionic halides to which it gave 4 to 6 eV, HSE06 was 1.1 to 2.6 eV narrower than the measured band gap."}}, "run_times": {"this_property": ["HSE06 single point with band energies, 2 runs (8 atoms): 11 s (12 k-points, bands at 2 k-points) and 21 s (18 k-points, bands at 6 k-points) on 16 vCPUs (Intel Xeon).", "HSE06+SOC single point with band energies (8 atoms, 12 k-points, bands at 2 k-points): 1.9 min on 16 vCPUs (Intel Xeon).", "Together these used 38 vCPU-minutes."]}}